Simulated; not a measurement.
{"formula": "C14H14AgN5O3", "space_group": "P2/c", "property": "band gap", "method": {"name": "HSE06, without phonons or spin–orbit coupling, but for the values that name the coupling", "program": "dft", "known_error": "In our tests on 80 compounds of Cu or Ag, HSE06 missed the measured gap by 0.35 eV on average, and was usually too narrow."}, "notes": ["Coordinates of k are in the reciprocal axes of the conventional cell."], "values": {"band_gap_eV": 2.97, "gap_type": "indirect", "valence_top_at": "zone-boundary point k = (0.5, 0.5, 0)", "conduction_bottom_at": "zone-boundary point k = (0, 0.5, 0)", "least_direct_gap_eV": 3.11, "least_direct_gap_at": "zone-boundary point k = (0, 0.5, 0)", "band_gap_with_spin_orbit_eV": 2.95}, "structure": {"cell": {"a": 6.353, "b": 7.897, "c": 14.896, "beta": 103.48}, "sites": [["Ag", "2e", 0, 0.1823, 0.25], ["C", "4g", 0.078, 0.2303, 0.5859], ["C", "4g", 0.0982, 0.3022, 0.9762], ["C", "4g", 0.1041, 0.2878, 0.0703], ["C", "4g", 0.2207, 0.1444, 0.458], ["C", "4g", 0.2394, 0.1516, 0.5523], ["C", "4g", 0.2692, 0.4055, 0.8466], ["C", "4g", 0.2732, 0.393, 0.9469], ["O", "2f", 0.5, 0.231, 0.25], ["O", "4g", 0.3482, 0.008, 0.7716], ["N", "2f", 0.5, 0.0734, 0.25], ["N", "4g", 0.05, 0.2108, 0.3975], ["N", "4g", 0.4194, 0.4574, 0.0137], ["H", "4g", 0.0918, 0.2351, 0.6597], ["H", "4g", 0.1157, 0.4612, 0.8098], ["H", "4g", 0.2395, 0.3393, 0.1209], ["H", "4g", 0.2814, 0.2794, 0.8177], ["H", "4g", 0.3422, 0.0856, 0.4279], ["H", "4g", 0.3799, 0.0989, 0.5996], ["H", "4g", 0.4006, 0.4847, 0.8356]], "relaxed_in": "r²SCAN+rVV10", "starting_structure": "a measured one from the Crystallography Open Database"}, "ground_state": {"method": "r²SCAN+rVV10", "program": "dft", "energy_above_hull_meV_per_atom": 362, "band_gap_eV": 1.81, "magnetic_order": "none"}, "notes_on_the_results": {"notes": ["The gap with spin–orbit coupling is HSE06's, less the 0.02 eV that the coupling takes from the gap in r²SCAN on this structure.", "The remaining notes are on the crystal's structure and ground state.", "Its volume ends 6% smaller and its cell's b ends 6% shorter than in the measured structure from which it began. The calculation leaves out thermal and zero-point expansion."]}, "run_times": {"this_property": ["HSE06 single point with band energies (74 atoms, 16 k-points, bands at 5 k-points): 44 s on 32 vCPUs (AMD EPYC).", "r²SCAN single point, 2 runs (74 atoms): 12 s (16 k-points) and 20 s (60 k-points) on 16 vCPUs (AMD EPYC).", "r²SCAN single point with band energies, 2 runs (74 atoms, 16 k-points): 26 s (bands at 43 k-points) and 40 s (bands at 61 k-points) on 16 vCPUs (AMD EPYC).", "r²SCAN+SOC single point with band energies (74 atoms, 16 k-points, with a search for the band edges over many further k-points): 34 s on 16 vCPUs (AMD EPYC).", "Together these used 59 vCPU-minutes.", "Of these, the runs added for a study of the band edges with spin–orbit coupling (methods run: r²SCAN, r²SCAN+SOC) used 35 vCPU-minutes.", "A calculation may also rest on runs that weren't added for it."]}}